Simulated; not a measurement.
{"formula": "YZrIr4", "space_group": "F-43m", "property": "relaxed structure and formation energy", "method": {"name": "r²SCAN", "program": "dft", "known_error": "On alloys and other crystals with few anions or none in our tests, it missed measured formation enthalpies by 0.05 eV per atom and volumes by 1.5% on average. Its competing phases and elements may have used any of our builds. Put on one zero, their energies agreed within 0.13 meV per atom in nine of ten, but about one magnetic run in fifty ended in another state."}, "notes": ["A learned potential took the relaxation's first steps, and DFT finished it. No distortion of lower symmetry was looked for, except any that an order of spins or orbitals brings, so the crystal may be unstable against one.", "The values with spin–orbit coupling rest on a further run, with no atom moved. All the others leave it out.", "The hull is built from a list of measured and predicted phases of these elements, in the same method. Most of those were relaxed by a learned potential and then loosely by DFT, which in a few left the potential's cell as it was.", "In our tests the cohesive energies of 22 transition metals missed by 0.4 eV per atom on average, and a compound carries its elements' errors in proportion.", "The states at the Fermi level are averaged over about 0.1 eV.", "The formation energy is relative to hcp Y (ferromagnetic in r²SCAN, unlike the real metal; the moments lower that metal by about 40 meV per Y atom), ω-Zr (lower in r²SCAN than its usual form) and fcc Ir.", "Our list of phases has no other structure of this formula, so none was compared."], "values": {"formation_energy_eV_per_atom": -0.786, "energy_above_hull_meV_per_atom": 81, "cohesive_energy_eV_per_atom": 7.17, "band_gap_eV": 0.0, "states_at_fermi_level_per_eV_per_atom": 0.63, "unenhanced_sommerfeld_coefficient_mJ_per_K2_per_mol_of_atoms": 1.48, "density_g_per_cm3": 15.18, "volume_Å3_per_atom": 17.3, "magnetic_order": "none", "formation_energy_with_spin_orbit_eV_per_atom": -0.796, "band_gap_with_spin_orbit_eV": 0.0, "states_at_fermi_level_with_spin_orbit_per_eV_per_atom": 0.67, "dimensions_of_bonding": 3, "is_polar": false, "nearest_neighbours_Å": {"Ir–Ir": 2.63, "Y–Ir": 3.09, "Zr–Ir": 3.09}, "neighbours": {"Y": "12 Ir at 3.09 Å and 4 Zr at 3.23 Å", "Zr": "12 Ir at 3.09 Å and 4 Y at 3.23 Å", "Ir": "6 Ir (3 at 2.63 and 3 at 2.64 Å), 3 Y at 3.09 Å and 3 Zr at 3.09 Å [icosahedron]"}, "lowest_mixture_of_other_formulas": [{"formula": "YIr2", "space_group": "Fd-3m", "share_of_atoms": 0.5, "formation_energy_eV_per_atom": -0.872, "structure_is_from": "the Materials Project"}, {"formula": "ZrIr2", "space_group": "I4_1/amd", "share_of_atoms": 0.5, "formation_energy_eV_per_atom": -0.863, "structure_is_from": "Alexandria"}], "energy_above_that_mixture_meV_per_atom": 81}, "structure": {"cell": {"a": 7.46}, "sites": [["Y", "4a", 0, 0, 0], ["Zr", "4c", 0.25, 0.25, 0.25], ["Ir", "16e", 0.6251, 0.6251, 0.6251]], "relaxed_in": "r²SCAN", "before_relaxation": {"source": "a calculated one from the Alexandria database", "space_group": "F-43m", "cell": {"a": 7.508}, "sites": [["Y", "4a", 0, 0, 0], ["Zr", "4c", 0.25, 0.25, 0.25], ["Ir", "16e", 0.6251, 0.6251, 0.6251]]}}, "notes_on_the_results": {"notes": ["No lower state came from starting with parallel or opposed spins."]}, "run_times": {"relaxation_and_ground_state": ["The learned potential PET-MAD, first guess at the structure, which DFT may not use (6 atoms): 12 s on 4 vCPUs (AMD EPYC).", "r²SCAN single point, 10 runs (6 atoms): from 9 s (7×7×7 k-mesh, light settings) to 38 s (7×7×7 k-mesh, spin-polarised, light settings) on 4 vCPUs (Intel Xeon), summing to 3.0 min.", "r²SCAN relaxation (6 atoms, 7×7×7 k-mesh, 4 steps): 17 s on 4 vCPUs (Intel Xeon).", "r²SCAN single point with band energies (6 atoms, 432 k-points, bands at 83 k-points): 24 s on 4 vCPUs (Intel Xeon).", "r²SCAN single point with density of states (6 atoms, 6×6×6 k-mesh, 12×12×12 k-mesh for the density of states): 24 s on 4 vCPUs (Intel Xeon).", "r²SCAN+SOC single point with density of states (6 atoms, 6×6×6 k-mesh, 12×12×12 k-mesh for the density of states): 7 s on 16 vCPUs (AMD EPYC).", "Together these used 19 vCPU-minutes."]}}